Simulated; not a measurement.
{"formula": "CuMgBr4", "space_group": "C2/m", "property": "magnetic ground state among collinear orders", "method": {"name": "r²SCAN+rVV10", "program": "dft", "known_error": "On insulators without a U in our tests, it told rightly whether a magnet has a net moment or is an antiferromagnet in 124 of 135, missed measured ordered moments by 0.4 μB on average, and gave an order to 9 of 22 that really have none. Its competing phases and elements may have used any of our builds. Put on one zero, their energies agreed within 0.13 meV per atom in nine of ten, but about one magnetic run in fifty ended in another state."}, "notes": ["The moments are spins alone, and a site's is that within a sphere whose radius is about 0.4 of its atom's shortest bond.", "A label such as Br1 counts that element's sites, in the structure's order.", "Without a U, the gap in r²SCAN+rVV10 of a compound with moments on an open d shell can be several times too narrow."], "caution": "Some of these results are doubtful; see the notes after them.", "values": {"magnetic_order": "antiferromagnetic", "kind_of_order_is_decided_in_this_method": false, "net_moment_μB_per_formula_unit": 0.0, "site_moments_μB": {"Cu": [0.51, -0.51], "Br1": [0.09, -0.09], "Br2": [0.07, -0.07]}, "list_of_orders": [{"order": "the ground state's order (spins opposed in none of the Cu–Cu pairs at 3.84 Å, all at 6.37 Å and all at 7.10 Å)", "energy_meV_per_magnetic_atom": -1.8}, {"order": "spins opposed in none of the Cu–Cu pairs at 3.84 Å, all at 6.37 Å and half at 7.10 Å", "energy_meV_per_magnetic_atom": -1.1}, {"order": "spins opposed in none of the Cu–Cu pairs at 3.84 Å, all at 6.37 Å and none at 7.10 Å", "energy_meV_per_magnetic_atom": -0.7}, {"order": "parallel spins", "energy_meV_per_magnetic_atom": 0}, {"order": "spins opposed in all of the Cu–Cu pairs at 3.84 Å, none at 6.37 Å and half at 7.10 Å", "energy_meV_per_magnetic_atom": 5.3}]}, "structure": {"cell": {"a": 13.668, "b": 3.844, "c": 6.359, "beta": 115.49}, "sites": [["Cu", "2a", 0, 0, 0], ["Mg", "2d", 0, 0.5, 0.5], ["Br", "4i", 0.1168, 0, 0.7984], ["Br", "4i", 0.3777, 0, 0.7157]], "relaxed_in": "r²SCAN+rVV10", "starting_structure": "a calculated one from the Alexandria database"}, "ground_state": {"method": "r²SCAN+rVV10", "program": "dft", "energy_above_hull_meV_per_atom": 40}, "notes_on_the_results": {"notes": ["By their coarse meshes of k-points, the list's energies can be several meV off.", "The magnetic order is undecided, since the lowest states are too close to rank with confidence. One of them has a net moment of 1.0 μB per formula unit, and the values are for another. Spins are parallel out to 3.84 Å, and opposed in all of the Cu–Cu pairs at 6.36 Å and in all at 7.10 Å.", "This is the lowest state found from 12 collinear starts. The list's distances and energies, per Cu, are from rougher runs with fewer k-points, on the structure relaxed from parallel spins. With the two compared states relaxed and with the full k-points, this state lies 2.6 meV per Cu below parallel spins. The list leaves out further states, from +2.7 up."]}}